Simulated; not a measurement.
{"formula": "Cu2Ga2TeS3", "space_group": "C2", "property": "Seebeck coefficient against doping and temperature", "of": {"carriers": "holes"}, "method": {"name": "Boltzmann equation at a constant relaxation time, on HSE06's bands with spin–orbit coupling, as our own script fitted them to its levels and r²SCAN's", "program": "The DFT code and BoltzTraP2 26.3.1", "known_error": "In our tests on 16 doped crystals with gaps under 1 eV in r²SCAN, it missed 66 measured coefficients by 20 μV/K in the median, and nine in ten by under 70."}, "notes": ["BoltzTraP2 interpolated the bands from 327 k-points that symmetry leaves distinct, and misses further points near the edges by about 2 meV.", "Each mass is that of one parabolic band with as many holes and the same conductivity or Seebeck coefficient.", "The values without an axis are for grains of all orientations side by side. In so low a symmetry the axes are the conductivity's principal ones, which are found anew at each doping and temperature.", "While one sign of carrier conducts, the coefficient depends on how the relaxation time changes with energy, and not on its length. The second set of values has scattering in proportion to the density of states, which in doped crystals missed measurements by more, nearly always falling short, and sometimes had the wrong sign.", "Doping only moves the Fermi level in the static crystal's bands, which is crude at 10²¹ per cm³. Phonon drag and polarons are left out, and whether the crystal can be so doped or so heated isn't calculated.", "The remaining notes are on the crystal's structure and ground state.", "r²SCAN puts Cu's and Ag's filled d levels too high, so such a compound's gap is typically 0.6 to 1.1 eV too narrow, and can close."], "caution": "Some of these results are doubtful; see the notes after them.", "values": {"net_doping_per_cm3": [1e+18, 1e+19, 1e+20, 1e+21], "seebeck_coefficient_microvolt_per_K": {"300 K": [492, 303, 152, 74], "600 K": [646, 450, 267, 131], "900 K": [729, 531, 338, 169]}, "seebeck_coefficient_with_scattering_by_density_of_states_microvolt_per_K": {"300 K": [375, 191, 69, 10], "600 K": [515, 320, 146, 39], "900 K": [600, 403, 215, 73]}, "seebeck_coefficient_by_axis_microvolt_per_K": {"best conducting": {"300 K": [473, 286, 144, 63], "600 K": [627, 431, 250, 140], "900 K": [713, 515, 323, 177]}, "second": {"300 K": [506, 314, 150, 86], "600 K": [645, 448, 263, 132], "900 K": [728, 530, 337, 170]}, "third": {"300 K": [511, 322, 169, 75], "600 K": [674, 477, 292, 122], "900 K": [749, 551, 356, 160]}}, "conductivity_over_relaxation_time_1e18_per_ohm_m_s": {"300 K": [0.039, 0.38, 3.5, 29], "600 K": [0.032, 0.32, 3.1, 27], "900 K": [0.028, 0.28, 2.7, 24]}, "conductivity_over_relaxation_time_by_axis_1e18_per_ohm_m_s": {"best conducting": {"300 K": [0.052, 0.5, 4.1, 29], "600 K": [0.038, 0.37, 3.5, 27], "900 K": [0.029, 0.29, 2.8, 24]}, "second": {"300 K": [0.038, 0.38, 3.7, 28], "600 K": [0.033, 0.33, 3.2, 27], "900 K": [0.028, 0.28, 2.8, 24]}, "third": {"300 K": [0.026, 0.26, 2.6, 28], "600 K": [0.026, 0.26, 2.6, 27], "900 K": [0.025, 0.25, 2.5, 23]}}, "undoped_seebeck_coefficient_microvolt_per_K": {"900 K": -618}, "undoped_seebeck_coefficient_with_scattering_by_density_of_states_microvolt_per_K": {"900 K": -963}, "undoped_seebeck_coefficient_by_axis_microvolt_per_K": {"best conducting": {"900 K": -625}, "second": {"900 K": -618}, "third": {"900 K": -611}}, "undoped_conductivity_over_relaxation_time_1e18_per_ohm_m_s": {"900 K": 0.0001}, "undoped_conductivity_over_relaxation_time_by_axis_1e18_per_ohm_m_s": {"best conducting": {"900 K": 0.00011}, "second": {"900 K": 0.0001}, "third": {"900 K": 9.8e-05}}, "undoped_carriers_of_each_sign_per_cm3": {"900 K": 690000000000000.0}, "fermi_level_below_the_valence_band_top_eV": {"300 K": [-0.07, -0.01, 0.07, 0.23], "600 K": [-0.23, -0.11, 0.02, 0.2], "900 K": [-0.42, -0.24, -0.05, 0.16]}, "conductivity_mass_in_electron_masses": {"300 K": [0.73, 0.74, 0.81, 0.98], "600 K": [0.87, 0.87, 0.9, 1.1], "900 K": [1.0, 1.0, 1.0, 1.2]}, "seebeck_mass_in_electron_masses": {"300 K": [0.99, 1.0, 1.3, 2.6], "600 K": [1.6, 1.6, 1.8, 2.5], "900 K": [2.1, 2.1, 2.1, 2.4]}, "highest_power_factor_over_relaxation_time_1e10_W_per_m_K2_s": {"300 K": 16, "600 K": 46, "900 K": 68}, "doping_at_that_power_factor_per_cm3": {"300 K": 1e+21, "600 K": 1e+21, "900 K": 1e+21}, "seebeck_coefficient_at_that_power_factor_microvolt_per_K": {"300 K": 74, "600 K": 131, "900 K": 169}, "with_a_coefficient_of_at_least_100_microvolt_per_K": {"highest_power_factor_over_relaxation_time_1e10_W_per_m_K2_s": {"300 K": 11}, "doping_at_that_power_factor_per_cm3": {"300 K": 3e+20}, "seebeck_coefficient_at_that_power_factor_microvolt_per_K": {"300 K": 100}}, "gap_of_these_bands_eV": 1.74}, "structure": {"cell": {"a": 12.141, "b": 5.484, "c": 5.513, "beta": 116.31}, "sites": [["Cu", "4c", 0.1382, 0, 0.8629], ["Ga", "4c", 0.1301, 0.5417, 0.3961], ["Te", "2a", 0, 0.2593, 0], ["S", "2b", 0, 0.78, 0.5], ["S", "4c", 0.25, 0.2769, 0.746]], "relaxed_in": "r²SCAN", "starting_structure": "a calculated one from the Open Quantum Materials Database"}, "ground_state": {"method": "r²SCAN", "program": "dft", "energy_above_hull_meV_per_atom": 42, "magnetic_order": "none"}, "notes_on_the_results": {"notes": ["The bands are r²SCAN's, corrected by a fit to HSE06's own levels at 44 k-points. Near the edges the fit misses a point that is left out of it by about 5 meV, on average.", "The bands have a gap of 1.74 eV, against a gap of 0.96 eV in r²SCAN with spin–orbit coupling.", "Within 0.3 eV of their top, the valence bands have maxima at Γ (one valley), at Γ (one valley, 0.06 eV lower), at Γ (one valley, 0.25 eV lower) and at the zone-boundary point k = (0.5, 0.5, −0.5) (2 valleys, in one spin–orbit branch, 0.26 eV lower). Here k is in the reciprocal axes of the conventional cell. Valleys with a barrier of under 15 meV between them count as one. Where the coupling parts the spins, a valley that is named for a point may lie beside it.", "The undoped values hang on the gap, and the coefficient above all on the assumption that electrons and holes have the same relaxation time. At 900 K they hold only for a perfect crystal, since a real one's defects can outnumber so few carriers. At 900 K the coefficient can be tens of μV/K off, since the sums count no state over 18 kT from the Fermi level. At 300 and 600 K the gap is too wide for the sums to give them.", "The highest power factor is sought among the dopings of 10¹⁷ to 10²¹ per cm³ that give the coefficient the carriers' own sign, and leave the Fermi level within 0.5 eV of the gap. At 300, 600 and 900 K it is still rising at one of those limits. At 300 K its coefficient is under 100 μV/K in size, so the carriers' own conduction of heat would leave a poor thermoelectric."]}, "run_times": {"this_property": ["r²SCAN+SOC single point with band energies, 6 runs (8 atoms, 128 k-points): from 20 s (bands at 5 k-points) to 55 s (bands at 143 k-points) on 16 vCPUs (AMD EPYC), summing to 3.3 min.", "Gaussian-process model of a hybrid's correction to the bands, 3 runs: 2 to 3 s each on 4 vCPUs (AMD EPYC), summing to 7 s.", "HSE06+SOC single point with band energies, 2 runs (8 atoms, 3×3×3 k-mesh, light settings): 2.5 min (bands at 15 k-points) and 3.0 min (bands at 19 k-points) on 16 vCPUs (AMD EPYC).", "BoltzTraP2, band interpolation and Boltzmann transport (8 atoms, 10 bands, 327 irreducible k-points): 35 s on 4 vCPUs (AMD EPYC).", "BoltzTraP2, band interpolation and search for valleys (8 atoms, 10 bands, 327 irreducible k-points): 32 s on 4 vCPUs (AMD EPYC).", "Together these used 2.5 vCPU-hours."]}}